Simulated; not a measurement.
{"formula": "Mn5Fe4O12", "space_group": "P-1", "property": "orbital make-up of the electronic states", "method": {"name": "r²SCAN+U (U = 1.7 eV on Mn and 2.5 eV on Fe), with Löwdin's projections of the states", "program": "our DFT code", "known_error": "In our tests on eleven compounds of Cr to Ni, VASP's U, which acts on other orbitals than our DFT code's, gave the d states 1 to 9 points more of the valence edge, in one made the lowest empty state another band's, and moved the d states' centre up by up to 0.4 eV and the anion's p down by up to 0.6 in the five where those were compared, while another choice of orbitals often changes a share by 10 to 60% of itself."}, "notes": ["Our DFT code projects the states on free atoms' orbitals, made orthogonal by Löwdin's method, and our own script averages over energy, so counts and shares are approximate.", "A shell's centre is the mean energy of the middle 80% of its filled states, over all its element's atoms, and its marks are the means around their 10% and 90% points. Its count includes its share of the bonds, so a formally empty shell has one too.", "What a shell has below the lowest energy that is counted, as in the 2s bands of N, O and F, is left out, so its count can be short.", "Energies are from the valence-band top, and states are counted down to −12 eV. A shell may have gaps between its marks, so its centre is a mean and needn't be a level. Weight in a distant band can pull a mark far out, and the centre too.", "The U lowers the filled states of the shell that it acts on and raises the empty ones, so these figures depend on its size.", "The shares of the highest filled and the lowest empty state are means over any states that are degenerate with them. Those within 0.3 eV can differ, since a flatter band nearby can outweigh that state.", "The rest of the states lies in shells that aren't named, such as most elements' outer s, or in no orbital, as between the atoms. Most metals' empty p shells aren't projected on, so their neighbours' counts and shares take in part of that weight.", "The remaining notes are on the crystal's structure and ground state.", "In our tests on oxides, the gap in r²SCAN with a U missed measured ones by 0.5 eV on average, and was about as often too wide as too narrow.", "r²SCAN+U can choose the wrong magnetic order, or give one to a crystal that really has none."], "caution": "The crystal's structure or ground state is in some doubt; see the notes after the results.", "values": {"filled_shells": {"Mn 3d": {"electrons_per_atom": 5.1, "centre_eV": -3.36, "lower_mark_eV": -6.0, "upper_mark_eV": -1.1}, "Fe 3d": {"electrons_per_atom": 5.7, "centre_eV": -6.57, "lower_mark_eV": -8.0, "upper_mark_eV": -2.6}, "O 2p": {"electrons_per_atom": 5.2, "centre_eV": -4.12, "lower_mark_eV": -6.6, "upper_mark_eV": -1.6}}, "shares_within_0.3_eV_of_the_valence_band_top_percent": {"O 2p": 49, "Mn 3d": 40, "Fe 3d": 7, "the rest": 3}, "shares_within_0.3_eV_of_the_conduction_band_bottom_percent": {"Mn 3d": 36, "Fe 3d": 32, "O 2p": 27, "the rest": 5}, "shares_of_the_highest_filled_state_percent": {"O 2p": 51, "Mn 3d": 38, "Fe 3d": 8, "the rest": 3}, "shares_of_the_lowest_empty_state_percent": {"Mn 3d": 38, "Fe 3d": 33, "O 2p": 24, "the rest": 4}, "other_spins_edge_below_the_valence_band_top_eV": 0.85, "other_spins_edge_above_the_conduction_band_bottom_eV": 1.91, "top_and_bottom_have_opposite_spins": false}, "structure": {"cell": {"a": 5.953, "b": 6.068, "c": 14.787, "alpha": 91.75, "beta": 90.39, "gamma": 118.72}, "sites": [["Mn", "1a", 0, 0, 0], ["Mn", "1e", 0.5, 0.5, 0], ["Mn", "2i", 0.1622, 0.3368, 0.5415], ["Mn", "2i", 0.1677, 0.8356, 0.6668], ["Mn", "2i", 0.1728, 0.3344, 0.7907], ["Mn", "2i", 0.4957, 0.0054, 0.8754], ["Fe", "1c", 0, 0.5, 0], ["Fe", "1f", 0.5, 0, 0.5], ["Fe", "2i", 0.1664, 0.3303, 0.1665], ["Fe", "2i", 0.3319, 0.1641, 0.3334], ["Fe", "2i", 0.3323, 0.664, 0.3332], ["O", "2i", 0.0076, 0.0336, 0.2542], ["O", "2i", 0.0276, 0.4986, 0.2495], ["O", "2i", 0.1356, 0.8203, 0.9251], ["O", "2i", 0.1564, 0.332, 0.4034], ["O", "2i", 0.1857, 0.3574, 0.9277], ["O", "2i", 0.1944, 0.8549, 0.4108], ["O", "2i", 0.2966, 0.1562, 0.082], ["O", "2i", 0.3238, 0.6275, 0.0807], ["O", "2i", 0.3426, 0.7046, 0.5877], ["O", "2i", 0.3633, 0.1716, 0.5827], ["O", "2i", 0.4699, 0.4724, 0.2559], ["O", "2i", 0.4918, 0.0031, 0.7371]], "relaxed_in": "r²SCAN+U (U = 1.7 eV on Mn and 2.5 eV on Fe)", "starting_structure": "a calculated one from the Materials Project"}, "ground_state": {"method": "r²SCAN+U", "program": "our DFT code", "energy_above_hull_meV_per_atom": 8, "magnetic_order": "ferrimagnetic"}, "notes_on_the_results": {"notes": ["The remaining notes are on the crystal's structure and ground state.", "The electrons with a U may settle in several states, and this is the lowest that a search found in this cell."]}, "run_times": {"this_property": ["Our DFT code, r²SCAN+U single point with density of states (42 atoms, 108 k-points, 484-point k-mesh for the density of states, spin-polarised): 11 min on 16 vCPUs (AMD EPYC)."]}}